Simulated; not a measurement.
{"formula": "Ba2ScTaS6", "space_group": "P2_1/c", "property": "relaxed structure and formation energy", "method": {"name": "r²SCAN", "program": "dft", "known_error": "On compounds other than oxides and halides in our tests, it missed measured formation enthalpies by 0.06 eV per atom and volumes by 1.6% on average. Its competing phases and elements may have used any of our builds. Put on one zero, their energies agreed within 0.13 meV per atom in nine of ten, but about one magnetic run in fifty ended in another state."}, "notes": ["A learned potential took the relaxation's first steps, and DFT finished it. No distortion of lower symmetry was looked for, except any that an order of spins or orbitals brings, so the crystal may be unstable against one.", "The values with spin–orbit coupling rest on a further run, with no atom moved. All the others leave it out.", "The hull is built from a list of measured and predicted phases of these elements, in the same method. Most of those were relaxed by a learned potential and then loosely by DFT, which in a few left the potential's cell as it was.", "In our tests the cohesive energies of 22 transition metals missed by 0.4 eV per atom on average, and a compound carries its elements' errors in proportion.", "A label such as S1 counts that element's sites, in the structure's order.", "Our list of phases has no other structure of this formula, so none was compared."], "structure": {"cell": {"a": 6.964, "b": 6.979, "c": 12.07, "beta": 125.14}, "sites": [["Ba", "4e", 0.2567, 0.0372, 0.7497], ["Sc", "2a", 0, 0, 0], ["Ta", "2d", 0.5, 0, 0.5], ["S", "4e", 0.2014, 0.0016, 0.2559], ["S", "4e", 0.2531, 0.712, 0.0289], ["S", "4e", 0.3163, 0.2224, 0.0278]], "relaxed_in": "r²SCAN", "before_relaxation": {"source": "a calculated one from the Open Quantum Materials Database", "space_group": "P2_1/c", "cell": {"a": 6.938, "b": 7.035, "c": 12.084, "beta": 124.94}, "sites": [["Ba", "4e", 0.2601, 0.0463, 0.7499], ["Sc", "2a", 0, 0, 0], ["Ta", "2d", 0.5, 0, 0.5], ["S", "4e", 0.2014, 0.0017, 0.2557], ["S", "4e", 0.2488, 0.708, 0.0295], ["S", "4e", 0.3202, 0.2186, 0.0274]]}}, "values": {"formation_energy_eV_per_atom": -1.972, "energy_above_hull_meV_per_atom": 19, "cohesive_energy_eV_per_atom": 5.35, "band_gap_eV": 1.09, "gap_is_direct": false, "least_direct_gap_eV": 1.11, "density_g_per_cm3": 4.8, "volume_Å3_per_atom": 23.98, "magnetic_order": "none", "formation_energy_with_spin_orbit_eV_per_atom": -1.971, "band_gap_with_spin_orbit_eV": 1.01, "least_direct_gap_with_spin_orbit_eV": 1.01, "dimensions_of_bonding": 3, "is_polar": false, "nearest_neighbours_Å": {"Ta–S": 2.44, "Sc–S": 2.55, "Ba–S": 3.16}, "neighbours": {"Ba": "10 S at 3.16 to 3.82 Å [2 more S at 4.07 to 4.08 Å]", "Sc": "6 S (4 at 2.55 and 2 at 2.56 Å) [ScS₆ octahedron]", "Ta": "6 S (4 at 2.44 and 2 at 2.45 Å) [TaS₆ octahedron]", "S1": "1 Ta at 2.44 Å, 1 Sc at 2.55 Å (Ta–S–Sc 162°) and 4 Ba (2 at 3.16 to 3.25 and 2 at 3.78 to 3.82 Å)", "S2": "1 Ta at 2.44 Å, 1 Sc at 2.56 Å (Ta–S–Sc 160°) and 3 Ba (1 at 3.17, 1 at 3.37 and 1 at 3.41 Å)", "S3": "1 Ta at 2.45 Å, 1 Sc at 2.55 Å (Ta–S–Sc 160°) and 3 Ba (1 at 3.18, 1 at 3.38 and 1 at 3.39 Å)"}, "lowest_mixture_of_other_formulas": [{"formula": "Ba3Ta2S8", "space_group": "P2/m", "share_of_atoms": 0.65, "formation_energy_eV_per_atom": -1.817, "structure_is_from": "the Materials Project"}, {"formula": "BaSc2S4", "space_group": "Pnma", "share_of_atoms": 0.35, "formation_energy_eV_per_atom": -2.314, "structure_is_by_analogy": true}], "energy_above_that_mixture_meV_per_atom": 19}, "notes_on_the_results": {"notes": ["Through its 10 S, Ba shares faces with 2 Ba, 2 Sc and 2 Ta, edges with 4 Ba, 2 Sc and 2 Ta, and corners with 8 Ba. Through its 6 S, Sc shares faces with 4 Ba, edges with 4 Ba, and corners with 6 Ta. Through its 6 S, Ta shares faces with 4 Ba, edges with 4 Ba, and corners with 6 Sc.", "The formation energy is relative to bcc Ba, hcp Sc (ferromagnetic in r²SCAN, unlike the real metal; the moments lower that metal by about 40 meV per Sc atom), bcc Ta and orthorhombic S₈.", "No moments survive from a start with parallel spins.", "The band gap is indirect, from the zone-boundary point k = (0.5, 0.5, −0.5) to Γ. The least direct gap lies at Γ. Here k is in the reciprocal axes of the conventional cell.", "At its size, the gap in r²SCAN is typically 20 to 40% too narrow, by our tests, and can be under half the real one."]}, "run_times": {"relaxation_and_ground_state": ["The learned potential PET-MAD, first guess at the structure, which DFT may not use (20 atoms): 10 s on 4 vCPUs (Intel Xeon).", "r²SCAN single point, 2 runs (20 atoms): 12 s (18 k-points) and 25 s (24 k-points, spin-polarised) on 4 vCPUs (AMD EPYC).", "r²SCAN single point (20 atoms, 90 k-points): 14 s on 16 vCPUs (AMD EPYC).", "r²SCAN relaxation (20 atoms, 24 k-points, 4 steps): 9 s on 16 vCPUs (AMD EPYC).", "r²SCAN single point with band energies, 3 runs (20 atoms, 24 k-points): from 9 s (bands at 17 k-points) to 18 s (bands at 69 k-points) on 16 vCPUs (AMD EPYC), summing to 38 s.", "r²SCAN+SOC single point with band energies (20 atoms, 18 k-points, bands at 10 k-points): 16 s on 16 vCPUs (AMD EPYC).", "Together these used 24 vCPU-minutes."]}}